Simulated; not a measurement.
{"formula": "KCrAlH6", "space_group": "P-6m2", "property": "altermagnetism and spin splitting", "method": {"name": "r²SCAN", "program": "dft", "known_error": "Its classing of a given order agreed with a second analysis for all 137 antiferromagnets in our tests, so it is as sure as the calculated order and structure."}, "notes": ["The remaining notes are on the crystal's structure and ground state.", "r²SCAN can choose the wrong magnetic order, or give one to a crystal that really has none."], "caution": "The crystal's structure or ground state is in some doubt; see the notes after the results.", "structure": {"cell": {"a": 4.525, "c": 5.492}, "sites": [["K", "1a", 0, 0, 0], ["Cr", "1d", "1/3", "2/3", 0.5], ["Al", "1f", "2/3", "1/3", 0.5], ["H", "6n", 0.4892, 0.5108, 0.2899]], "relaxed_in": "r²SCAN", "starting_structure": "a calculated one from the Alexandria database"}, "values": {"is_altermagnet": false, "largest_spin_moment_within_a_sphere_μB": 1.4}, "ground_state": {"method": "r²SCAN", "program": "dft", "energy_above_hull_meV_per_atom": 27, "magnetic_order": "antiferromagnetic"}, "notes_on_the_results": {"notes": ["In the calculated order, spins are parallel out to 4.53 Å, and opposed in all of the Cr–Cr pairs at 5.49 Å and in all at 7.12 Å. The real crystal's pattern can be another.", "It isn't an altermagnet, since a translation takes one spin's atoms to the other's, which makes the two spins' bands the same at every k-point. None of the orders that were searched is one.", "The remaining notes are on the crystal's structure and ground state.", "Calculated moments can open a gap as narrow as this crystal's in one that is really a metal, as r²SCAN's do in TaSe₂, though a real gap may also be wider."]}}